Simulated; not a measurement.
{"formula": "RbNa2CuS2", "space_group": "I4/mmm", "property": "electric field gradients and quadrupole couplings", "method": {"name": "r²SCAN+rVV10", "program": "dft", "known_error": "In our tests on 74 crystals, 83 quadrupole couplings of various elements lay typically 10% from the measured ones, and within 25% four times in five, though small ones can be far off."}, "notes": ["The gradients are for atoms at rest. Vzz is the tensor's principal value of largest size. A coupling is the size of eQVzz/h, for the isotope's tabulated quadrupole moment Q (Stone, IAEA, INDC(NDS)-0833, 2021).", "The remaining notes are on the crystal's structure and ground state.", "r²SCAN+rVV10 puts Cu's and Ag's filled d levels too high, so such a compound's gap is typically 0.6 to 1.1 eV too narrow, and can close."], "values": {"sites": {"Rb": {"Vzz_1e21_V_per_m2": 2.82, "asymmetry": 0.0, "isotope": "87Rb", "quadrupole_coupling_size_MHz": 9.12, "highest_NQR_line_MHz": 4.56}, "Na": {"Vzz_1e21_V_per_m2": 0.38, "asymmetry": 0.01, "isotope": "23Na", "quadrupole_coupling_size_MHz": 0.946, "highest_NQR_line_MHz": 0.473}, "Cu": {"Vzz_1e21_V_per_m2": -12.3, "asymmetry": 0.0, "Vzz_axis": "along c (towards a neighbouring S)", "isotope": "63Cu", "quadrupole_coupling_size_MHz": 65.2, "highest_NQR_line_MHz": 32.6}, "S": {"Vzz_1e21_V_per_m2": 3.59, "asymmetry": 0.0, "isotope": "33S", "quadrupole_coupling_size_MHz": 6.03, "highest_NQR_line_MHz": 3.02}}}, "structure": {"cell": {"a": 4.798, "c": 13.795}, "sites": [["Rb", "2a", 0, 0, 0], ["Na", "4d", 0, 0.5, 0.25], ["Cu", "2b", 0, 0, 0.5], ["S", "4e", 0, 0, 0.3481]], "relaxed_in": "r²SCAN+rVV10", "starting_structure": "a calculated one, made by putting other elements into a structure from the Materials Project or the Crystallography Open Database and relaxing it with the learned potential PET-OMat"}, "ground_state": {"method": "r²SCAN+rVV10", "program": "dft", "energy_above_hull_meV_per_atom": 29, "magnetic_order": "none"}, "notes_on_the_results": {"notes": ["By Löwdin's projections, Cu's d orbitals hold 9.77 electrons, and dxy + dx²−y² − (dxz + dyz)/2 − dz² is +0.19, with z along the axis of Vzz. These counts move charge from anions to cations, so they compare only between sites with like neighbours, and to about 0.03 electron. A positive imbalance makes Vzz more positive, but uneven p orbitals, which aren't counted, often outweigh it.", "The remaining notes are on the crystal's structure and ground state.", "The crystal's relaxation began in space group I4mm with 6 atoms in the primitive cell, and ended within 0.03 Å of the higher symmetry of space group I4/mmm."]}, "run_times": {"this_property": ["r²SCAN+rVV10 single point with electric field gradients (6 atoms, 243 k-points): 15 s on 4 vCPUs (Intel Xeon).", "r²SCAN+rVV10 single point (6 atoms, 243 k-points): 16 s on 4 vCPUs (Intel Xeon).", "Together these used 2.1 vCPU-minutes."]}}